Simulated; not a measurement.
{"formula": "Ba2P2O7", "space_group": "Pnma", "property": "relaxed structure and formation energy", "method": {"name": "r²SCAN", "program": "dft", "known_error": "On oxides and halides in our tests, it missed measured formation enthalpies by 0.07 eV per atom and volumes by 1% on average. Its competing phases and elements may have used any of our builds. Put on one zero, their energies agreed within 0.13 meV per atom in nine of ten, but about one magnetic run in fifty ended in another state."}, "notes": ["A learned potential took the relaxation's first steps, and DFT finished it. No distortion of lower symmetry was looked for, except any that an order of spins or orbitals brings, so the crystal may be unstable against one.", "The hull is built from a list of measured and predicted phases of these elements, in the same method. Most of those were relaxed by a learned potential and then loosely by DFT, which in a few left the potential's cell as it was.", "A label such as Ba1 counts that element's sites, in the structure's order.", "The formation energy is relative to bcc Ba, black P (measured enthalpies usually start from red P or else from white P, which lies higher) and O₂ molecules.", "The gap in r²SCAN is typically 20 to 30% too narrow, by our tests."], "structure": {"cell": {"a": 9.314, "b": 5.622, "c": 13.87}, "sites": [["Ba", "4c", 0.1389, 0.25, 0.0826], ["Ba", "4c", 0.1582, 0.25, 0.7545], ["P", "4c", 0.0472, 0.25, 0.3147], ["P", "4c", 0.2814, 0.25, 0.4569], ["O", "4c", 0.1173, 0.25, 0.4213], ["O", "4c", 0.2736, 0.25, 0.5666], ["O", "4c", 0.3865, 0.25, 0.1687], ["O", "8d", 0.0963, 0.0258, 0.2623], ["O", "8d", 0.1443, 0.5266, 0.919]], "relaxed_in": "r²SCAN", "before_relaxation": {"source": "a measured one from the Crystallography Open Database", "space_group": "Pnma", "cell": {"a": 9.284, "b": 5.611, "c": 13.796}, "sites": [["Ba", "4c", 0.1399, 0.25, 0.0825], ["Ba", "4c", 0.1584, 0.25, 0.7555], ["P", "4c", 0.0471, 0.25, 0.3149], ["P", "4c", 0.2821, 0.25, 0.4578], ["O", "4c", 0.1208, 0.25, 0.4196], ["O", "4c", 0.2729, 0.25, 0.5677], ["O", "4c", 0.3856, 0.25, 0.1674], ["O", "8d", 0.0955, 0.0278, 0.2617], ["O", "8d", 0.1427, 0.5289, 0.9204]]}}, "values": {"formation_energy_eV_per_atom": -3.018, "energy_above_hull_meV_per_atom": 0, "cohesive_energy_eV_per_atom": 5.81, "band_gap_eV": 5.9, "gap_is_direct": true, "least_direct_gap_eV": 5.9, "density_g_per_cm3": 4.1, "volume_Å3_per_atom": 16.51, "magnetic_order": "none", "dimensions_of_bonding": 3, "is_polar": false, "nearest_neighbours_Å": {"P–O": 1.51, "Ba–O": 2.6}, "neighbours": {"Ba1": "9 O at 2.60 to 2.93 Å", "Ba2": "9 O at 2.76 to 3.08 Å", "P1 and P2": "4 O at 1.51 to 1.62 Å", "O1": "2 P at 1.61 and 1.62 Å (132° apart)", "O2, O4 and O5": "1 P at 1.52 to 1.53 Å and 3 Ba at 2.75 to 2.93 Å", "O3": "1 P at 1.51 Å and 3 Ba (1 at 2.60 and 2 at 3.08 Å)"}, "lowest_mixture_of_other_formulas": [{"formula": "Ba3P4O13", "space_group": "P-1", "share_of_atoms": 0.606, "formation_energy_eV_per_atom": -2.891, "structure_is_from": "the Materials Project"}, {"formula": "Ba3(PO4)2", "space_group": "R-3m", "share_of_atoms": 0.394, "formation_energy_eV_per_atom": -3.151, "structure_is_from": "the Materials Project"}], "energy_above_that_mixture_meV_per_atom": -25}, "measured": ["Measured at 298 K: a = 9.284 Å, b = 5.611 Å and c = 13.796 Å (Heyward et al., Acta Crystallographica E, 2010; COD 2228584). The relaxed volume is 1.1% larger. In the measured cell, the relaxed fractional coordinates put every atom within 0.04 Å of its measured place.", "Measured: density 3.9 g/cm³ (orthorhombic, 293 K).", "Measured: volume 16.36 Å³/atom (296 K, diffraction).", "Measured: volume 16.33 Å³/atom (298 K, diffraction)."], "notes_on_the_results": {"notes": ["Through its 9 O, Ba1 shares faces with 2 Ba, edges with 5 Ba and 4 P, and corners with 2 Ba and 1 P. Through its 9 O, Ba2 shares faces with 2 Ba, edges with 5 Ba and 2 P, and corners with 2 Ba and 5 P. Through its 4 O, each P shares edges with 3 Ba, and corners with 3 Ba and 1 P (P–O–P 132°).", "Learned potentials relaxed some other structures of this formula and put them higher, and DFT didn't calculate them, so one may still be lower. The nearest are in space groups Amm2 and C2/m, and are estimated to lie about 40 and 105 meV per atom higher.", "The relaxed crystal is itself among the listed phases, one from the Materials Project, and the Materials Project or the COD lists a sample in its space group.", "No moments survive from a start with parallel spins.", "The band gap is direct, at Γ."]}, "run_times": {"relaxation_and_ground_state": ["The learned potential PET-MAD, first guess at the structure, which DFT may not use (44 atoms): 15 s on 4 vCPUs (AMD EPYC).", "r²SCAN single point, 2 runs (44 atoms): 16 s (16 k-points, spin-polarised) and 16 s (60 k-points) on 16 vCPUs (AMD EPYC).", "r²SCAN relaxation (44 atoms, 16 k-points, 5 steps): 12 s on 16 vCPUs (AMD EPYC).", "r²SCAN single point with band energies, 2 runs (44 atoms, 16 k-points): 13 s (bands at 5 k-points) and 30 s (bands at 46 k-points) on 16 vCPUs (AMD EPYC).", "Together these used 24 vCPU-minutes."]}}